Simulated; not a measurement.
{"series": "OC(O)CFO*, on the clean faces of conductors", "what_changes": "the face", "about": "These values are gathered from the members' own records, and the series may have further members that aren't given here. A pair of members is compared in the methods that have both. The methods disagree on it if two put it in opposite orders, each by more than any stated margin, and it's otherwise too close to tell if one is within that margin. Signs are counted likewise. A percentage is null where the mean size is within the margin. Agreement between methods doesn't show that they're right.", "quantities": [{"quantity": "the energy of 3 H2O(g) + 2 CH4(g) + HF(g) → OC(O)CFO* + 7.5 H2(g), in eV", "methods_and_checks": ["Plane-wave PAW DFT. rev-vdW-DF2 made the structures and vibrations, from starts that learned potentials proposed, and r²SCAN+rVV10, optB88-vdW and RPBE are single points on those structures. optB88-vdW is close kin to rev-vdW-DF2, so their agreement shows little, and RPBE has no dispersion, so it binds large fragments too weakly. A star marks what is adsorbed. Each fragment is alone in its cell on a clean face, where a film that grows is crowded and rough. Energies are electronic, with no zero-point energy unless they say so. Against 9 binding energies of H, O and small molecules on Ru, Rh and Ir, derived from measurements, the mean absolute error was 0.33 eV (29% of the mean size) in rev-vdW-DF2, 0.49 (43%) in r²SCAN+rVV10, 0.33 (29%) in optB88-vdW and 0.29 (25%) in RPBE. In rev-vdW-DF2, all of them were too strong. RPBE's error is mostly that of NH₃ and two alkanes, which it binds too weakly or not at all. In rev-vdW-DF2, 7 differences between them of over 0.2 eV (0.61 on average) were 25% off, and 100% had the right sign. So rev-vdW-DF2 missed our pass mark (0.2 eV and 25%, with differences under 50% off and 85% right in sign). Trends between faces are barely tested. No measured case had a halogen, a precursor or a large ligand, or was on Mo or a compound."], "members": [{"member": "Cu(111)", "rev-vdW-DF2": 4.08, "r²SCAN+rVV10": 4.38, "optB88-vdW": 3.82, "RPBE": 5.16}, {"member": "Ir(100)", "rev-vdW-DF2": 3.75, "r²SCAN+rVV10": 4.1, "optB88-vdW": 3.52, "RPBE": 4.92}], "agreement": {"margin": 0.05, "all methods but RPBE": {"on_each_member's_sign": {"agree": 2, "disagree": 0}, "on_each_pair's_order": {"agree": 1, "disagree": 0}}, "all methods": {"on_each_member's_sign": {"agree": 2, "disagree": 0}, "on_each_pair's_order": {"agree": 1, "disagree": 0}}, "r²SCAN+rVV10 against rev-vdW-DF2": {"on_each_member's_sign": {"agree": 2, "disagree": 0}, "on_each_pair's_order": {"agree": 1, "disagree": 0}, "mean_difference": 0.325, "mean_absolute_difference_as_percent_of_the_mean_size": 8.3, "mean_absolute_difference_in_changes_between_members_as_percent_of_their_mean_size": 15.2}, "optB88-vdW against rev-vdW-DF2": {"on_each_member's_sign": {"agree": 2, "disagree": 0}, "on_each_pair's_order": {"agree": 1, "disagree": 0}, "mean_difference": -0.245, "mean_absolute_difference_as_percent_of_the_mean_size": 6.3, "mean_absolute_difference_in_changes_between_members_as_percent_of_their_mean_size": 9.1}, "RPBE against rev-vdW-DF2": {"on_each_member's_sign": {"agree": 2, "disagree": 0}, "on_each_pair's_order": {"agree": 1, "disagree": 0}, "mean_difference": 1.12, "mean_absolute_difference_as_percent_of_the_mean_size": 28.7, "mean_absolute_difference_in_changes_between_members_as_percent_of_their_mean_size": 27.3}}}]}